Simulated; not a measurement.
{"formula": "MgMn6P4", "space_group": "P-6m2", "property": "orbital make-up of the electronic states", "method": {"name": "r²SCAN, with Löwdin's projections of the states", "program": "our DFT code", "known_error": "In our tests on 61 crystals, our DFT code and VASP agreed within 0.05 eV on a centre and 1 point on a share nine times in ten, but another choice of orbitals often changes a share by 10 to 60% of itself, and typically moves a centre by 0.1 eV, or by 0.3 for an early metal's d and 0.7 for a metal's p."}, "notes": ["Our DFT code projects the states on free atoms' orbitals, made orthogonal by Löwdin's method, and our own script averages over energy, so counts and shares are approximate.", "A shell's centre is the mean energy of the middle 80% of its filled states, over all its element's atoms, and its marks are the means around their 10% and 90% points. Its count includes its share of the bonds, so a formally empty shell has one too.", "Energies are from the Fermi level, and states are counted down to −12 eV, or −17 for P 3p. A shell may have gaps between its marks, so its centre is a mean and needn't be a level. Weight in a distant band can pull a mark far out, and the centre too.", "Densities of states are of both spins, and are converged to about 5%, except beside narrow peaks and in dips. Those at the Fermi level are averaged over about 0.1 eV, so beside a steep edge they take in its tail.", "The rest of the states lies in shells that aren't named, such as most elements' outer s, or in no orbital, as between the atoms. Most metals' empty p shells aren't projected on, so their neighbours' counts and shares take in part of that weight.", "The remaining notes are on the crystal's structure and ground state.", "A non-collinear magnetic order, of which none was calculated, may be lower.", "r²SCAN can give a metal moments that are too large, or that the real one lacks, and can choose the wrong order."], "caution": "The crystal's structure or ground state is in some doubt; see the notes after the results.", "values": {"filled_shells": {"Mn 3d": {"electrons_per_atom": 5.9, "centre_eV": -2.51, "lower_mark_eV": -5.2, "upper_mark_eV": -0.7}, "P 3p": {"electrons_per_atom": 4.0, "centre_eV": -4.86, "lower_mark_eV": -7.0, "upper_mark_eV": -2.0}}, "states_at_the_fermi_level_per_eV_per_atom": 0.41, "mean_states_per_eV_per_atom_in_ranges_from_the_fermi_level": {"−1.5 to 0 eV": 0.66, "−0.3 to 0 eV": 0.43, "0 to 0.3 eV": 0.41, "0 to 1.5 eV": 0.58}, "shares_at_the_fermi_level_percent": {"Mn 3d": 76, "P 3p": 14, "the rest": 10}, "states_at_the_fermi_level_per_eV_per_atom_of_its_element": {"Mn 3d": 0.57, "P 3p": 0.16}}, "structure": {"cell": {"a": 6.961, "c": 3.364}, "sites": [["Mg", "1a", 0, 0, 0], ["Mn", "3j", 0.5335, 0.4665, 0], ["Mn", "3k", 0.2015, 0.7985, 0.5], ["P", "1c", "1/3", "2/3", 0], ["P", "3k", 0.8206, 0.1794, 0.5]], "relaxed_in": "r²SCAN", "starting_structure": "a calculated one, made by putting other elements into a structure from the Materials Project or the Crystallography Open Database and relaxing it with the learned potential PET-OMat"}, "ground_state": {"method": "r²SCAN", "program": "our DFT code", "energy_above_hull_meV_per_atom": 25, "magnetic_order": "antiferromagnetic"}, "notes_on_the_results": {"notes": ["Within 1.5 eV of the Fermi level the density of states, per eV and atom and averaged over about 0.1 eV, is highest (0.90) at the lower end of that range. Within 1.5 eV of the Fermi level it is lowest (0.36) at +0.35 eV.", "The remaining notes are on the crystal's structure and ground state.", "In its magnetic order, a distortion shifts atoms by up to 0.03 Å, which is averaged out in the structure that is given."]}, "run_times": {"this_property": ["Our DFT code, r²SCAN single point with density of states (22 atoms, 165 k-points, 1,200-point k-mesh for the density of states, spin-polarised): 3.2 min on 16 vCPUs (AMD EPYC)."]}}